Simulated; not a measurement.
{"formula": "CsNbB2O6", "space_group": "Pmn2_1", "property": "relaxed structure and ground state", "method": {"name": "PBEsol", "program": "dft", "in_general": "The crystal is relaxed with density functional theory in a plane-wave PAW code, using PBEsol, a GGA functional, with spin. DFT starts from a learned potential's guess (PET-MAD or PET-OMat) where that lies near the starting structure, and from the starting structure too where the guess goes far. A few collinear magnetic orders are tried wherever a moment survives, and the relaxation keeps the starting symmetry unless such an order lowers it. All this is at 0 K, for perfectly ordered crystals, without zero-point energy, spin–orbit coupling, a Hubbard U or long-range dispersion forces."}, "values": {"volume_Å3_per_atom": 14.69, "density_g_per_cm3": 3.88, "formation_energy_eV_per_atom": -2.566, "band_gap_eV": 3.26, "least_direct_gap_eV": 3.44, "magnetic_order": "none"}, "structure": {"cell": {"a": 7.577, "b": 3.974, "c": 9.754}, "sites": [["Cs", "2a", 0, 0.03, 0], ["Nb", "2a", 0, 0.3866, 0.3873], ["B", "4b", 0.1631, 0.5104, 0.676], ["O", "2a", 0, 0.5323, 0.7431], ["O", "2a", 0, 0.9328, 0.3863], ["O", "4b", 0.1765, 0.4392, 0.5404], ["O", "4b", 0.1904, 0.4324, 0.2528]], "relaxed_in": "PBEsol", "starting_structure": "a measured one from the Crystallography Open Database", "before_relaxation": {"space_group": "Pmn2_1", "cell": {"a": 7.527, "b": 3.988, "c": 9.717}, "sites": [["Cs", "2a", 0, 0.073, 0], ["Nb", "2a", 0, 0.3852, 0.3913], ["B", "4b", 0.1633, 0.509, 0.6784], ["O", "2a", 0, 0.535, 0.7453], ["O", "2a", 0, 0.94, 0.3904], ["O", "4b", 0.1782, 0.446, 0.5432], ["O", "4b", 0.1902, 0.437, 0.2677]]}}, "measured": ["Measured at an unlisted temperature: a = 7.527 Å, b = 3.988 Å and c = 9.717 Å (Akella and Keszler, Journal of Solid State Chemistry, 1995; COD 1510644). The relaxed volume is 0.7% larger. In the measured cell, the relaxed fractional coordinates put every atom within 0.18 Å of its measured place."], "notes_on_the_results": {"notes": ["Relaxed CsNbB₂O₆: space group Pmn2_1, 20 atoms in the primitive cell, 14.69 Å³ per atom, 3.88 g/cm³", "Neighbours: Cs has 8 O at 3.10 to 3.27 Å [3 more O at 3.71 to 3.79 Å]. Nb has 6 O at 1.80 to 2.17 Å [NbO₆ octahedron, uneven bonds, angles 83 to 96°]. B has 3 O (2 at 1.36 and 1 at 1.40 Å). O1 has 2 B at 1.40 Å (124° apart) and 2 Cs at 3.19 and 3.20 Å. O2 has 2 Nb at 1.80 and 2.17 Å (179° apart). O3 has 1 B at 1.36 Å, 1 Nb at 2.02 Å (B–O–Nb 134°) and 2 Cs at 3.10 and 3.26 Å. O4 has 1 B at 1.36 Å, 1 Nb at 1.96 Å (B–O–Nb 171°) and 1 Cs at 3.27 Å. The shortest Cs–B distance is 3.58 Å, Cs–Cs 3.97 Å and Nb–Nb 3.97 Å.", "DFT ends in this structure both from the starting structure and from a learned potential's guess.", "Formation energy: −2.566 eV per atom, from bcc Cs (space group Im-3m), bcc Nb (space group Im-3m), α-rhombohedral B (space group R-3m) and O₂ molecules.", "Magnetism: no moments survive from a start with parallel spins.", "Band gap (PBEsol): 3.26 eV, indirect, from the zone-boundary point k = (0, 0.5, 0) to Γ. The least direct gap is 3.44 eV, at Γ. Here k is in the reciprocal axes of the conventional cell."]}, "run_times": {"this_calculation": ["PBEsol single point, 3 runs (20 atoms): from 19 s (36 k-points, spin-polarised) to 27 s (144 k-points) on 4 vCPUs (AMD EPYC), summing to 71 s.", "PBEsol relaxation, 2 runs (20 atoms, 7 steps): 24 s (24 k-points) and 27 s (36 k-points) on 4 vCPUs (AMD EPYC).", "PBEsol single point with band energies (20 atoms, 36 k-points, bands at 67 k-points): 9 s on 16 vCPUs (AMD EPYC).", "PBEsol single point with band energies, 2 runs (20 atoms, 36 k-points): 18 s (bands at 10 k-points) and 19 s (bands at 26 k-points) on 4 vCPUs (AMD EPYC).", "Together these used 13 vCPU-minutes."]}}